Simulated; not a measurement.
{"formula": "Tb4GaSbS9", "space_group": "Aea2", "property": "relaxed structure and ground state", "method": {"name": "rev-vdW-DF2", "program": "VASP 6.6.1", "in_general": "The crystal is relaxed with density functional theory in VASP, a plane-wave PAW code, using rev-vdW-DF2, a nonlocal van der Waals functional, with spin. DFT starts from a learned potential's guess (PET-MAD or PET-OMat) where that lies near the starting structure, and from the starting structure too where the guess goes far. A few collinear magnetic orders are tried wherever a moment survives, and the relaxation keeps the starting symmetry unless such an order lowers it. All this is at 0 K, for perfectly ordered crystals, without zero-point energy, spin–orbit coupling or a Hubbard U. VASP gives the energies, forces and stresses, and our own optimiser moves the atoms and the cell, with the stress corrected for the finite cutoff.", "caveats": ["Holding 4f in the core can leave false steps in formation energy against La and Lu, which keep it in the valence. We haven't measured them in rev-vdW-DF2. A frozen 4f shell overstates the lanthanides' contraction. In our r²SCAN tests against measured cells, insulators' volumes were typically 2% too large with Pr or Nd and 1 to 2% too small with Dy to Tm, against 0.5% too large with Y, La or Lu.", "Our PAW files hold the 4f electrons of Tb in the core, as those of a trivalent ion, so its 4f moments and levels are left out unless a method treats that shell by name."]}, "notes": ["Tb is calculated as trivalent, with its 4f electrons held in the core, so their moment and levels are left out.", "Holding 4f in the core can leave false steps in formation energy against La and Lu, which keep it in the valence. We haven't measured them in rev-vdW-DF2. A frozen 4f shell overstates the lanthanides' contraction. In our r²SCAN tests against measured cells, insulators' volumes were typically 2% too large with Pr or Nd and 1 to 2% too small with Dy to Tm, against 0.5% too large with Y, La or Lu."], "structure": {"cell": {"a": 13.501, "b": 13.797, "c": 14.024}, "sites": [["Tb", "8b", 0.1013, 0.1725, 0], ["Tb", "8b", 0.1029, 0.1093, 0.4502], ["Tb", "8b", 0.1837, 0.1661, 0.7181], ["Tb", "8b", 0.1855, 0.3908, 0.4909], ["Ga", "8b", 0.0911, 0.395, 0.227], ["Sb", "8b", 0.1136, 0.4182, 0.7592], ["S", "4a", 0, 0, 0.0077], ["S", "4a", 0, 0, 0.6313], ["S", "8b", 0.0109, 0.1966, 0.8213], ["S", "8b", 0.0675, 0.2531, 0.576], ["S", "8b", 0.0818, 0.0956, 0.2518], ["S", "8b", 0.1003, 0.4081, 0.9358], ["S", "8b", 0.1913, 0.3011, 0.1313], ["S", "8b", 0.197, 0.4895, 0.3167], ["S", "8b", 0.2435, 0.2336, 0.3852], ["S", "8b", 0.2479, 0.0572, 0.0709]], "relaxed_in": "rev-vdW-DF2", "starting_structure": "a measured one from the Crystallography Open Database", "before_relaxation": {"space_group": "Aea2", "cell": {"a": 13.53, "b": 13.85, "c": 14.05}, "sites": [["Tb", "8b", 0.1008, 0.1716, 0], ["Tb", "8b", 0.1036, 0.1113, 0.4472], ["Tb", "8b", 0.1824, 0.1658, 0.7167], ["Tb", "8b", 0.1864, 0.3908, 0.4897], ["Ga", "8b", 0.0919, 0.3949, 0.2266], ["Sb", "8b", 0.1129, 0.4203, 0.7594], ["S", "4a", 0, 0, 0.0079], ["S", "4a", 0, 0, 0.6345], ["S", "8b", 0.0088, 0.1957, 0.8211], ["S", "8b", 0.0681, 0.2531, 0.5738], ["S", "8b", 0.0814, 0.0941, 0.2491], ["S", "8b", 0.0994, 0.4105, 0.9327], ["S", "8b", 0.1901, 0.3014, 0.1312], ["S", "8b", 0.1971, 0.4887, 0.3149], ["S", "8b", 0.2458, 0.2342, 0.3837], ["S", "8b", 0.2489, 0.0573, 0.0688]]}}, "values": {"volume_Å3_per_atom": 21.77, "density_g_per_cm3": 5.67, "formation_energy_eV_per_atom": -1.665, "band_gap_eV": 2.12, "least_direct_gap_eV": 2.19, "magnetic_order_without_4f_moments": "none"}, "measured": ["Measured at an unlisted temperature: a = 13.530 Å, b = 13.850 Å and c = 14.050 Å (Chen et al., Journal of the American Chemical Society, 2011; COD 4105842). The relaxed volume is 0.8% smaller. In the measured cell, the relaxed fractional coordinates put every atom within 0.07 Å of its measured place."], "notes_on_the_results": {"notes": ["Relaxed Tb₄GaSbS₉: space group Aea2, 60 atoms in the primitive cell, 21.77 Å³ per atom, 5.67 g/cm³", "Neighbours: Tb1 has 7 S (6 at 2.72 to 2.83 and 1 at 3.37 Å) [1 more S at 3.70 Å]. Tb2 has 9 S (6 at 2.70 to 2.80 and 3 at 3.26 to 3.68 Å). Tb3 has 8 S (6 at 2.71 to 2.81 and 2 at 3.35 to 3.59 Å). Tb4 has 7 S at 2.69 to 3.00 Å [1 more S at 3.76 Å]. Ga has 4 S at 2.29 to 2.33 Å [GaS₄ tetrahedron, angles 106 to 112°]. Sb has 4 S (2 at 2.49, 1 at 2.65 and 1 at 2.86 Å) [SbS₄, all to one side, with angles of 79 to 158°]. S1 has 4 Tb (2 at 2.75 and 2 at 2.93 Å). S2 has 2 Ga at 2.33 Å (110° apart) and 4 Tb (2 at 3.26 and 2 at 3.59 Å). S3 has 1 Ga at 2.29 Å and 3 Tb (1 at 2.78, 1 at 2.81 and 1 at 3.58 Å). S4 and S9 have 4 Tb at 2.70 to 2.81 Å. S5 has 2 Sb at 2.49 and 2.65 Å and 2 Tb at 2.80 and 3.35 Å. S6 has 1 Sb at 2.49 Å and 4 Tb (3 at 2.76 to 3.00 and 1 at 3.37 Å). S7 has 1 Ga at 2.30 Å and 3 Tb (1 at 2.79, 1 at 2.83 and 1 at 2.86 Å). S8 has 1 Ga at 2.31 Å, 2 Tb at 2.80 and 2.81 Å and 1 Sb at 2.86 Å. S10 has 4 Tb (1 at 2.69, 1 at 2.72 and 2 at 2.73 Å). The shortest Tb–Sb distance is 3.65 Å, Ga–Ga 3.80 Å, Tb–Ga 3.81 Å, Sb–Sb 3.81 Å and Tb–Tb 3.97 Å.", "Formation energy: −1.665 eV per atom, from hcp Tb (space group P6_3/mmc), α-Ga (space group Cmce), rhombohedral Sb (space group R-3m) and orthorhombic S₈ (space group Fddd).", "Magnetism: no moments survive from a start with parallel spins. Tb's 4f moment is left out, since its 4f electrons are held in the core.", "Band gap (rev-vdW-DF2): 2.12 eV, indirect, from a point near k = (0.33, 0, 0) to the zone-boundary point k = (0, 0, 1). The least direct gap is 2.19 eV, at a point near k = (0.33, 0, 0). Here k is in the reciprocal axes of the conventional cell."]}, "run_times": {"this_calculation": ["The learned potential PET-OMat, first guess at the structure, which DFT may not use (60 atoms): 9 s on 4 vCPUs (AMD EPYC).", "VASP, rev-vdW-DF2 single point, 2 runs (60 atoms): 9.4 min (4 k-points, spin-polarised, light settings) and 11 min (3×3×3 k-mesh) on 32 vCPUs (AMD EPYC).", "The learned potential PET-OMat, finite-difference Hessian to precondition DFT's relaxation (60 atoms): 18 s on 4 vCPUs (Intel Xeon).", "VASP, rev-vdW-DF2 relaxation (60 atoms, 4 k-points, 5 steps): 22 min on 32 vCPUs (AMD EPYC).", "VASP, rev-vdW-DF2 single point with band energies (60 atoms, 8 k-points, bands at 73 k-points): 58 min on 32 vCPUs (AMD EPYC).", "Together these used 54 vCPU-hours."]}}